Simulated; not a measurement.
{"material": "amorphous Si₉₄P₆ oxide", "family": "silicate glasses and oxynitrides", "design": {"base": "Si", "second": "P", "second_percent": 6, "third": null, "third_percent": 0, "fourth": null, "fourth_percent": 0, "nitrogen": 0}, "nominal_atomic_percent": {"O": 67.0, "P": 1.98, "Si": 31.02}, "method": "One cell of this glass, which learned potentials quenched from the melt and DFT then relaxed. One cell's values scatter about the glass's. Springs kept the hot anions from pairing. So fast a quench leaves more disorder than a real glass has, and the composition may really crystallise or unmix. VASP then calculated the cells in r²SCAN+rVV10 at one k-point, without spin. A cell counts as relaxed if no force is over 0.15 eV/Å. A learned potential proposes how the ions follow a strain or a field, and directions in which it slides are pinned. That can leave one cell's modulus a fifth too high. The moduli are Voigt's averages, an upper bound. Neighbours are counted within 1.32 times the cation's usual distance to its three nearest anions, and their means are over the cations. The mean bond length averages each kind of bond's median. The formation energy is from the elements' crystals and molecules, whose runs had their own cutoff and k-meshes, with no correction. The electrons' responses are plain r²SCAN's. The spectrum is of independent electrons on a finer mesh, with the empty bands raised by HSE06's shift. Tauc's line is fitted where α is 30,000 to 200,000 per cm, and no gap is given where it ends well below the cells' lowest transitions. The index is at 633 nm, from ε∞ in a finite field, with that spectrum's dispersion.", "check_against_measurements": {"summary": "Against measurements on dense films and bulk glasses of oxides and oxynitrides, this method's mean error, and its root-mean-square error in a change, were: density 1% low and 5% (45 cases); Young's modulus 18% low and 21% (29 cases); index 1% high and 3% (34 cases); dielectric constant κ 3% low and 37% (76 cases); Tauc gap 13% low and 23% (31 cases, and 1 with no value). Over amorphous materials of all sorts, they were 1% high and 2% for 50 bond lengths, and 1% high and 13% for 53 coordination numbers. No formation energy or thermal conductivity was compared.", "properties": {"density": {"bar": "met", "least_change_taken_as_resolved": "12%"}, "Young's modulus": {"bar": "missed, with an error in a change of 21% (23% among films), against a bar of 11% and 64% for predicting no change", "least_change_taken_as_resolved": "26%"}, "refractive index": {"bar": "missed, with an error in a change of 4.1% among films, against a bar of 3.5% and 19% for predicting no change", "least_change_taken_as_resolved": "7%"}, "dielectric constant κ": {"bar": "missed, with an error in a change of 37% (45% among films), against a bar of 15% and 90% for predicting no change", "least_change_taken_as_resolved": "45%"}, "Tauc gap": {"bar": "missed, with an error in a change of 23%, against a bar of 9% and 39% for predicting no change", "least_change_taken_as_resolved": "26%"}, "mean bond length": {"bar": "missed, with an error in a change of 2.7% among films, against a bar of 2% and 22% for predicting no change", "least_change_taken_as_resolved": "4%"}, "mean coordination number": {"bar": "missed, with an error in a change of 13% (15% among films), against a bar of 10% and 69% for predicting no change", "least_change_taken_as_resolved": "17%"}}}, "atoms_in_the_cell": {"O": 67, "P": 2, "Si": 31}, "density_g_per_cm3": 2.243, "youngs_modulus_gpa": 54.558, "mean_coordination": 3.97, "mean_bond_length_angstrom": 1.62, "formation_energy_ev_per_atom": -2.876, "bulk_modulus_gpa": 37.404, "shear_modulus_gpa": 21.703, "failures": [], "structure_from_the_learned_potential": {"cubic_cell_side_angstrom": 11.423, "positions_angstrom": {"O": [[9.482, 2.01, 7.223], [10.694, 7.134, 6.255], [3.232, 7.063, 9.001], [3.646, 11.333, 10.119], [2.814, 2.014, 7.904], [3.466, 5.863, 4.473], [5.867, 11.373, 1.283], [4.549, 2.874, 0.729], [11.06, 8.376, 10.976], [8.378, 4.92, 0.94], [10.243, 9.883, 8.901], [6.261, 5.601, 5.504], [10.537, 8.798, 4.216], [0.137, 0.348, 7.192], [3.183, 4.956, 11.181], [1.067, 9.701, 2.788], [10.669, 10.857, 11.257], [5.311, 7.615, 4.485], [6.283, 11.147, 10.131], [7.179, 2.208, 8.491], [1.532, 8.036, 4.625], [5.779, 7.359, 9.535], [5.762, 5.21, 0.377], [8.339, 0.263, 0.484], [4.311, 6.99, 2.217], [11.355, 7.042, 8.759], [9.262, 9.327, 6.506], [8.382, 7.252, 5.148], [5.235, 11.033, 3.848], [1.055, 2.756, 9.797], [10.294, 4.02, 10.565], [4.747, 2.037, 3.296], [7.92, 8.778, 8.82], [3.819, 9.756, 2.15], [2.597, 10.936, 7.039], [0.787, 6.073, 11.039], [6.348, 7.964, 6.849], [9.506, 6.375, 10.497], [3.899, 1.208, 5.583], [7.747, 6.312, 7.728], [0.788, 9.062, 7.295], [0.513, 3.013, 7.265], [6.797, 2.083, 11.091], [1.498, 2.941, 4.015], [0.04, 1.071, 2.792], [1.325, 10.044, 9.834], [8.177, 11.228, 7.853], [3.532, 8.825, 10.822], [10.911, 1.834, 5.106], [6.84, 6.425, 2.495], [2.483, 4.55, 8.338], [6.227, 8.958, 2.406], [4.917, 0.488, 7.905], [4.231, 6.098, 6.863], [9.342, 1.226, 9.7], [4.738, 9.451, 8.673], [1.696, 6.566, 6.933], [3.907, 4.385, 2.573], [6.469, 3.773, 2.402], [5.215, 3.686, 9.757], [0.783, 10.44, 5.102], [10.692, 1.868, 0.354], [7.79, 4.295, 9.922], [1.962, 5.916, 2.001], [1.002, 3.78, 0.765], [2.731, 0.314, 3.328], [2.083, 10.839, 0.73]], "P": [[0.677, 9.14, 4.197], [0.432, 1.958, 3.873]], "Si": [[11.032, 6.91, 10.324], [5.694, 7.508, 2.9], [6.89, 5.102, 1.559], [4.618, 4.203, 11.197], [1.765, 5.198, 0.552], [2.649, 10.231, 10.761], [4.13, 0.786, 4.056], [7.236, 6.713, 6.186], [1.728, 3.115, 8.354], [2.921, 6.018, 7.796], [11.184, 9.78, 10.213], [9.698, 8.134, 5.5], [0.07, 3.072, 11.069], [8.97, 4.89, 10.846], [4.952, 10.968, 9.213], [4.94, 3.218, 2.274], [8.516, 1.311, 8.316], [1.079, 10.526, 6.721], [4.758, 6.309, 5.348], [3.55, 0.83, 7.108], [6.901, 7.608, 8.368], [5.336, 10.3, 2.398], [0.444, 7.472, 7.298], [2.402, 10.532, 2.276], [11.0, 1.811, 6.754], [8.897, 9.791, 8.019], [6.736, 3.075, 9.79], [4.312, 8.132, 9.543], [3.343, 5.85, 2.851], [6.788, 0.503, 0.06], [9.728, 0.717, 11.195]]}}, "structure_relaxed_by_dft": {"cubic_cell_side_angstrom": 11.406, "positions_angstrom": {"O": [[9.471, 2.0, 7.199], [10.68, 7.117, 6.231], [3.223, 7.049, 8.997], [3.656, 11.322, 10.105], [2.815, 1.996, 7.911], [3.453, 5.859, 4.472], [5.844, 11.364, 1.281], [4.52, 2.879, 0.716], [11.047, 8.376, 10.951], [8.369, 4.903, 0.939], [10.232, 9.878, 8.88], [6.248, 5.581, 5.489], [10.521, 8.789, 4.203], [0.145, 0.339, 7.191], [3.174, 4.973, 11.163], [1.053, 9.69, 2.78], [10.656, 10.859, 11.234], [5.301, 7.609, 4.488], [6.29, 11.114, 10.117], [7.159, 2.212, 8.46], [1.532, 8.014, 4.594], [5.772, 7.334, 9.535], [5.756, 5.204, 0.37], [8.32, 0.28, 0.499], [4.299, 6.995, 2.215], [11.323, 7.021, 8.738], [9.253, 9.306, 6.496], [8.361, 7.234, 5.135], [5.232, 11.022, 3.851], [1.055, 2.739, 9.795], [10.287, 4.028, 10.543], [4.717, 2.036, 3.28], [7.911, 8.758, 8.813], [3.807, 9.741, 2.152], [2.608, 10.908, 7.028], [0.777, 6.073, 11.016], [6.333, 7.937, 6.845], [9.476, 6.378, 10.479], [3.89, 1.22, 5.582], [7.745, 6.287, 7.722], [0.796, 9.033, 7.287], [0.519, 3.005, 7.259], [6.764, 2.085, 11.058], [1.552, 2.909, 4.03], [0.065, 1.096, 2.765], [1.331, 10.041, 9.808], [8.155, 11.209, 7.838], [3.528, 8.816, 10.818], [10.942, 1.811, 5.092], [6.825, 6.41, 2.496], [2.48, 4.533, 8.345], [6.221, 8.949, 2.405], [4.929, 0.477, 7.89], [4.229, 6.08, 6.864], [9.317, 1.233, 9.686], [4.735, 9.425, 8.662], [1.697, 6.538, 6.922], [3.894, 4.395, 2.563], [6.45, 3.757, 2.392], [5.196, 3.703, 9.722], [0.789, 10.409, 5.099], [10.66, 1.884, 0.367], [7.776, 4.29, 9.9], [1.949, 5.936, 1.996], [1.004, 3.786, 0.772], [2.717, 0.302, 3.345], [2.079, 10.838, 0.728]], "P": [[0.675, 9.122, 4.186], [0.475, 1.946, 3.865]], "Si": [[11.004, 6.908, 10.305], [5.685, 7.5, 2.901], [6.881, 5.088, 1.557], [4.602, 4.21, 11.167], [1.756, 5.209, 0.551], [2.649, 10.225, 10.745], [4.119, 0.789, 4.058], [7.228, 6.685, 6.18], [1.728, 3.098, 8.354], [2.919, 5.996, 7.795], [11.172, 9.781, 10.191], [9.679, 8.117, 5.482], [0.072, 3.074, 11.063], [8.955, 4.885, 10.824], [4.96, 10.944, 9.199], [4.914, 3.217, 2.263], [8.497, 1.313, 8.294], [1.087, 10.499, 6.72], [4.747, 6.296, 5.346], [3.557, 0.823, 7.104], [6.895, 7.583, 8.366], [5.325, 10.29, 2.398], [0.444, 7.445, 7.282], [2.388, 10.521, 2.274], [10.992, 1.801, 6.739], [8.881, 9.776, 8.007], [6.713, 3.079, 9.757], [4.306, 8.113, 9.541], [3.326, 5.857, 2.851], [6.772, 0.507, 0.06], [9.707, 0.729, 11.183]]}}, "run_times": ["melt and quench on the learned potential PET-MAD-S 1.6 (with VASP's single points, to correct its pressure), 6 runs (100 atoms): 3,804 to 7,170 s each on 4 vCPUs (AMD EPYC, Intel Xeon).", "r²SCAN+rVV10 relaxation in VASP, 6 runs (100 atoms): 264 to 496 s each on 16 vCPUs (AMD EPYC, Intel Xeon).", "r²SCAN response to a field in VASP, 4 runs (100 atoms): 648 to 1,640 s each on 16 vCPUs (AMD EPYC, Intel Xeon).", "r²SCAN response to a field in VASP (again, by damped steps, as the Born charges had missed their sum rule), 3 runs (100 atoms): 1,008 to 2,924 s each on 16 vCPUs (AMD EPYC, Intel Xeon).", "r²SCAN+rVV10 force constants in VASP, 4 runs (100 atoms): 435 to 717 s each on 16 vCPUs (AMD EPYC, Intel Xeon).", "r²SCAN+rVV10 elastic constants in VASP, 6 runs (100 atoms): 817 to 1,440 s each on 16 vCPUs (AMD EPYC).", "HSE06 levels in VASP, 4 runs (100 atoms): 117 to 160 s each on 16 vCPUs (AMD EPYC).", "r²SCAN optical spectrum in VASP, 4 runs (100 atoms): 417 to 1,061 s each on 16 vCPUs (AMD EPYC, Intel Xeon)."]}